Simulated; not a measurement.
{"formula": "EuO", "space_group": "Fm-3m", "property": "the elastic constants, and the bulk, shear and Young's moduli", "method": {"name": "small strains, starting from the crystal as relaxed in optB86b-vdW", "program": "VASP 6.6.1", "run_in": "optB86b-vdW", "as_run": ["VASP strained the relaxed crystal, in optB86b-vdW."], "in_general": "The cell is strained slightly along each independent direction, its atoms are relaxed, and the elastic constants are read from the stresses, in the ground state's own method and magnetic order. The moduli are Hill's means for a dense polycrystal at 0 K. They say how a perfect crystal gives at first, and nothing of when it yields or breaks. Our DFT code, VASP or ABINIT gives the forces and stresses, and our own scripts fit the constants to them. Outside our DFT code they also relax the atoms, and they correct VASP's stress for its cutoff.", "caveats": ["The ground state's runs didn't search the filling of the open d or f shell, so a state of lower energy, perhaps with a gap, may have been missed."]}, "notes": ["VASP strained the relaxed crystal, in optB86b-vdW."], "structure": {"cell": {"a": 5.011}, "sites": [["Eu", "4a", 0, 0, 0], ["O", "4b", 0.5, 0.5, 0.5]], "relaxed_in": "optB86b-vdW", "starting_structure": "a measured one from the Crystallography Open Database"}, "values": {"bulk_modulus_in_GPa": 108, "shear_modulus_in_GPa": 68, "Young's_modulus_in_GPa": 168}, "notes_on_the_results": {"notes": ["Elastic constants in GPa (atoms relaxed under strains of about 2%): C₁₁ = 230, C₁₂ = 47.4, C₄₄ = 55.6.", "A polycrystal, by Hill's mean: bulk modulus 108 GPa, shear modulus 67.9 GPa, Young's modulus 168 GPa, Poisson's ratio 0.24."]}, "run_times": {"this_calculation": ["The learned potential PET-OMat, finite-difference Hessian to precondition DFT's relaxation, 3 runs (2 atoms): 1 s each on 4 vCPUs (AMD EPYC), summing to 3 s.", "VASP, optB86b-vdW relaxation in a fixed cell for the elastic constants, 3 runs (2 atoms, 23×23×23 k-mesh, spin-polarised, 1 step): 94 s to 9.8 min each on 16 vCPUs (AMD EPYC), summing to 21 min.", "Together these used 5.6 vCPU-hours."]}}